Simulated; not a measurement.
{"formula": "BaIn4Ga", "space_group": "Cmcm", "property": "orbital make-up of the electronic states", "method": {"name": "r²SCAN, with Löwdin's projections of the states", "program": "our DFT code", "known_error": "In our tests on 61 crystals, our DFT code and VASP agreed within 0.05 eV on a centre and 1 point on a share nine times in ten, but another choice of orbitals often changes a share by 10 to 60% of itself, and typically moves a centre by 0.1 eV, or by 0.3 for an early metal's d and 0.7 for a metal's p."}, "notes": ["Our DFT code projects the states on free atoms' orbitals, made orthogonal by Löwdin's method, and our own script averages over energy, so counts and shares are approximate.", "A shell's centre is the mean energy of the middle 80% of its filled states, over all its element's atoms, and its marks are the means around their 10% and 90% points. Its count includes its share of the bonds, so a formally empty shell has one too.", "Energies are from the Fermi level, and states are counted down to −17 eV. A shell may have gaps between its marks, so its centre is a mean and needn't be a level. Weight in a distant band can pull a mark far out, and the centre too.", "Densities of states are of both spins, and are converged to about 5%, except beside narrow peaks and in dips. Those at the Fermi level are averaged over about 0.1 eV, so beside a steep edge they take in its tail.", "The rest of the states lies in shells that aren't named, such as most elements' outer s, or in no orbital, as between the atoms. Most metals' empty p shells aren't projected on, so their neighbours' counts and shares take in part of that weight.", "The empty d shell of Ba is projected on for the shares, and not for the counts.", "The d shell of Ba is wide enough to take in part of the neighbours' states, so its weight at the Fermi level can be too high.", "These states are calculated without spin–orbit coupling, which would split Ba 5p and In 5p."], "values": {"filled_shells": {"Ba 5p": {"electrons_per_atom": 5.9, "centre_eV": -14.04, "lower_mark_eV": -14.2, "upper_mark_eV": -13.4}, "In 5s": {"electrons_per_atom": 1.3, "centre_eV": -4.91, "lower_mark_eV": -8.2, "upper_mark_eV": -1.3}, "In 5p": {"electrons_per_atom": 1.9, "centre_eV": -2.97, "lower_mark_eV": -8.1, "upper_mark_eV": -0.5}, "Ga 4s": {"electrons_per_atom": 1.2, "centre_eV": -6.26, "lower_mark_eV": -9.1, "upper_mark_eV": -1.9}, "Ga 4p": {"electrons_per_atom": 2.3, "centre_eV": -3.43, "lower_mark_eV": -7.5, "upper_mark_eV": -0.8}}, "states_at_the_fermi_level_per_eV_per_atom": 0.43, "mean_states_per_eV_per_atom_in_ranges_from_the_fermi_level": {"−1.5 to 0 eV": 0.42, "−0.3 to 0 eV": 0.43, "0 to 0.3 eV": 0.43, "0 to 1.5 eV": 0.46}, "shares_at_the_fermi_level_percent": {"In 5p": 50, "In 5s": 17, "Ba 5d": 16, "Ga 4p": 10, "Ga 4s": 4, "the rest": 4}, "states_at_the_fermi_level_per_eV_per_atom_of_its_element": {"Ba 5d": 0.41, "In 5s": 0.11, "In 5p": 0.33, "Ga 4s": 0.11, "Ga 4p": 0.25}}, "structure": {"cell": {"a": 4.96, "b": 18.065, "c": 7.484}, "sites": [["Ba", "4c", 0, 0.3773, 0.25], ["In", "4a", 0, 0, 0], ["In", "4c", 0, 0.566, 0.25], ["In", "8f", 0, 0.1787, 0.0514], ["Ga", "4c", 0, 0.7211, 0.25]], "relaxed_in": "r²SCAN", "starting_structure": "a calculated one from the Alexandria database"}, "ground_state": {"method": "r²SCAN", "program": "our DFT code", "energy_above_hull_meV_per_atom": 101, "magnetic_order": "none"}, "notes_on_the_results": {"notes": ["Within 1.5 eV of the Fermi level the density of states, per eV and atom and averaged over about 0.1 eV, is highest (0.60) at +1.15 eV. Within 1.5 eV of the Fermi level it is lowest (0.32) at −0.90 eV."]}, "run_times": {"this_property": ["Our DFT code, r²SCAN single point with density of states, 2 runs (12 atoms, 320 k-points, 1,764-point k-mesh for the density of states): 46 to 71 s each on 16 vCPUs (AMD EPYC).", "Of these, the runs added for the analysis of the shells (methods run: r²SCAN) used 12 vCPU-minutes.", "Of these, the runs added for the analysis of the Fermi level (methods run: r²SCAN) used 19 vCPU-minutes.", "A calculation may also rest on runs that weren't added for it."]}}